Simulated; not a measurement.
{"material": "amorphous SiO₂/largely crystalline HfO₂ with an oxide layer of 75% Ca and 25% Li", "family": "dipole layers between amorphous silica and largely crystalline hafnia", "design": {"dopant": "Ca", "codopant": "Li", "share": 25}, "added_cations_1e14_per_cm2": {"Ca": 5.44, "Li": 1.81}, "method": "Learned potentials made this structure. NEP89 quenched the two films, and PET-MAD relaxed them, and then, with every mass set to 25 u, melted the middle of the stack at 5000 K, held it at 3200 K for 4.5 ps, cooled it to 1400 K in 9 ps and then to 100 K, and relaxed it. r²SCAN at 500 eV (PAW, Γ point, dipole correction) then relaxed it for up to 12 steps, towards 0.12 eV/Å. Atoms tagged 0 stayed where the potentials put them, and those tagged 2 moved as one body. The undoped stacks' and crystalline oxides' values were calculated beforehand in the DFT code, with the same PAW files. A threshold shift is the vacuum step of a blank, which is the same stack with a layer of HfO₂, less this stack's.", "check_against_measurements": "This method missed its check: for six elements, differences between mean shifts were 0.32 V off, where 0.25 was allowed and predicting no change gives 0.44. That supports a large change's direction, and not its size. The other quantities are unchecked. No measured shift was compared for Ca. No measured shift was compared for Li.", "limits": "There is no silicon channel, gate metal or fixed charge, and the layer was put at the interface by hand. The potentials have no explicit long-range electrostatics. PET-MAD's energies favour large dipoles more than r²SCAN's do, so it probably exaggerates differences between layers. The slab's free faces can set its gap. The melt's height is fixed by an assumed volume for each oxide, which the added thickness mostly repeats.", "note": "This is one small glass. Its step scatters from glass to glass by 0.6 to 1.2 V, depending on the layer, so only the mean of many is a prediction. A state's shares are as the DFT code divides it among the atoms, and another division would give other shares.", "zero_of_the_shifts": "The blank only adds HfO₂ to HfO₂, which should shift nothing, yet its vacuum step lies 0.26 ± 0.05 V from that of the stack with no layer, for an unknown cause. So the zero of these shifts is unsure by about that much, and those from the blank were mostly more negative than the measured ones.", "threshold_shift_of_all_cells_V": {"mean": -0.834, "standard_error": 0.082, "cells": 124, "mean_from_the_stack_with_no_layer": -0.563}, "r2SCAN": {"vacuum_step_hafnia_less_silica_eV": -0.815, "slab_gap_eV": 4.208, "highest_filled_state_shares": {"O": 0.94, "Si": 0.0, "Hf": 0.05, "Li": 0.0, "Ca": 0.01}, "lowest_empty_state_shares": {"O": 0.41, "Si": 0.0, "Hf": 0.59, "Li": 0.0, "Ca": 0.0}, "threshold_shift_V": -1.007, "largest_force_left_eV_per_angstrom": 0.05, "dopants": {"Ca": {"effective_coordination_number": 4.5, "oxygen_bond_angstrom": 2.333, "share_of_its_oxygens_on_Si": 0.5, "share_of_its_oxygens_on_Hf": 0.77}, "Li": {"effective_coordination_number": 2.95, "oxygen_bond_angstrom": 2.002, "share_of_its_oxygens_on_Si": 0.0, "share_of_its_oxygens_on_Hf": 1.0}}, "Si_O_Si_bridges": 42, "oxygens_on_one_Si": 12, "O_O_bonds": 0}, "structure_from_the_learned_potentials": {"cell_angstrom": [10.5, 10.5, 28.0], "elements": "O O Si O O O O O O Si Si Si Si O O Si O Si O O O Si Si O O Si O O Si O O O O Si O Si Si O O Si O O O O O O O O Si O O O Si O O O O Si Si Si Si O Si Si O O O O O Si O O Hf O O Hf O Hf Hf O O O Hf Hf O O Hf O Hf O Hf O O O Hf O Hf O O O O O Hf O O O O O O O O O O O O O O O O Hf O O Hf Hf O O O Hf O O Hf Hf O O O Hf O O Hf Hf O Hf Hf Hf Li O O O Ca Ca Ca Li O Ca O Ca Ca O O", "tags": "110010010100100011101110111010101001111001101001011001010110000100111010212121212121211122222212111112212222111211112111111211222211222212212122111111111111111", "positions_angstrom": [[4.011, 10.179, 14.382], [2.182, 3.229, 14.116], [0.344, 5.976, 6.096], [9.718, 9.804, 5.285], [10.478, 2.88, 12.777], [4.152, 6.838, 7.783], [7.251, 0.693, 5.169], [9.075, 1.08, 11.187], [0.529, 8.757, 7.403], [4.236, 7.346, 12.72], [0.458, 9.596, 8.775], [3.5, 6.407, 6.356], [5.939, 2.376, 13.722], [6.832, 5.11, 6.646], [0.654, 3.058, 7.828], [5.507, 4.121, 6.515], [7.168, 10.339, 9.655], [8.896, 7.603, 12.353], [7.912, 5.527, 9.047], [6.113, 8.684, 7.789], [2.952, 2.232, 8.862], [3.891, 3.616, 9.095], [8.271, 5.156, 10.571], [4.323, 5.068, 5.899], [10.416, 8.022, 12.705], [2.925, 9.112, 10.675], [9.721, 8.321, 18.896], [5.189, 3.599, 8.023], [1.329, 2.048, 8.877], [5.562, 2.706, 5.643], [6.922, 4.931, 11.394], [8.28, 10.356, 7.372], [7.417, 2.657, 14.287], [6.818, 10.139, 8.055], [4.544, 0.043, 5.253], [5.442, 9.999, 13.631], [0.812, 4.044, 13.717], [5.731, 0.956, 12.88], [9.627, 9.422, 9.659], [5.759, 1.071, 5.806], [3.595, 9.379, 7.403], [1.581, 9.372, 14.631], [8.202, 8.997, 11.745], [9.48, 6.137, 7.026], [4.732, 3.622, 10.515], [8.721, 3.647, 7.376], [3.735, 7.748, 5.394], [1.622, 8.873, 9.708], [0.486, 8.895, 5.769], [0.796, 2.342, 10.393], [9.083, 6.425, 11.177], [1.92, 6.02, 6.574], [4.563, 8.34, 8.207], [9.152, 3.792, 10.688], [1.916, 9.595, 5.324], [2.846, 4.811, 9.255], [0.292, 7.362, 5.2], [5.378, 4.554, 11.643], [8.5, 10.122, 10.592], [8.717, 0.44, 5.901], [3.476, 9.358, 5.775], [0.119, 4.393, 5.617], [10.071, 3.192, 6.612], [9.936, 2.489, 11.28], [9.642, 1.796, 5.899], [0.574, 0.648, 8.399], [5.245, 8.611, 12.71], [2.874, 10.436, 11.498], [6.626, 9.796, 14.679], [8.234, 5.179, 7.513], [8.151, 6.976, 13.638], [5.866, 0.78, 7.402], [6.643, 5.799, 21.304], [2.18, 4.577, 16.635], [4.894, 6.912, 21.013], [3.391, 3.149, 15.83], [6.641, 4.426, 22.776], [4.943, 1.472, 18.756], [1.395, 3.135, 22.404], [6.567, 6.106, 19.182], [3.144, 4.426, 22.775], [6.437, 3.069, 19.02], [8.394, 8.386, 22.4], [1.332, 8.516, 18.961], [1.396, 9.641, 20.818], [4.156, 8.187, 16.91], [8.468, 3.411, 18.669], [9.09, 9.926, 16.617], [3.142, 5.799, 21.302], [3.143, 9.676, 22.776], [10.144, 0.552, 21.3], [10.144, 4.429, 22.777], [3.144, 1.985, 22.831], [6.644, 7.235, 22.829], [8.47, 10.116, 18.571], [1.395, 4.39, 20.821], [3.196, 6.386, 16.477], [8.42, 1.673, 17.736], [3.224, 8.29, 19.467], [5.012, 2.236, 15.052], [4.713, 5.006, 16.071], [8.392, 4.39, 20.822], [8.394, 3.135, 22.404], [7.036, 8.428, 18.077], [10.144, 1.987, 22.828], [3.143, 7.235, 22.827], [4.894, 1.664, 21.014], [10.144, 7.238, 22.828], [2.834, 7.795, 11.83], [4.965, 0.361, 17.106], [1.174, 5.392, 12.858], [8.392, 9.64, 20.816], [10.358, 4.381, 15.022], [10.188, 0.442, 19.241], [4.657, 5.995, 11.935], [3.18, 0.836, 19.276], [8.393, 6.915, 21.013], [9.12, 6.58, 16.614], [6.651, 0.387, 19.253], [1.506, 7.582, 13.794], [4.189, 3.085, 17.773], [3.562, 7.04, 14.169], [3.317, 10.076, 16.28], [6.643, 0.55, 21.304], [2.405, 1.404, 16.115], [7.577, 4.528, 17.243], [10.143, 9.678, 22.77], [1.395, 8.385, 22.4], [4.893, 9.637, 20.819], [1.395, 1.667, 21.013], [8.408, 6.88, 18.462], [0.313, 5.314, 17.051], [4.895, 4.388, 20.818], [6.644, 1.985, 22.83], [6.644, 9.676, 22.775], [4.894, 8.383, 22.403], [9.767, 5.513, 19.055], [8.393, 1.666, 21.013], [3.143, 0.55, 21.305], [5.572, 4.598, 17.96], [1.393, 6.915, 21.012], [4.984, 7.859, 18.813], [10.143, 5.801, 21.305], [4.895, 3.134, 22.402], [1.372, 3.091, 19.375], [1.6, 9.601, 17.36], [1.532, 6.717, 17.986], [5.33, 3.681, 12.983], [2.23, 0.814, 13.402], [1.64, 5.876, 10.651], [8.133, 4.81, 14.858], [0.37, 8.932, 16.118], [1.279, 6.761, 15.542], [0.272, 1.208, 17.18], [4.16, 6.051, 18.378], [7.058, 1.07, 16.002], [7.948, 8.309, 15.507], [10.484, 3.411, 17.927], [4.233, 8.641, 9.783]]}, "structure_after_r2SCAN": {"cell_angstrom": [10.5, 10.5, 28.0], "elements": "O O Si O O O O O O Si Si Si Si O O Si O Si O O O Si Si O O Si O O Si O O O O Si O Si Si O O Si O O O O O O O O Si O O O Si O O O O Si Si Si Si O Si Si O O O O O Si O O Hf O O Hf O Hf Hf O O O Hf Hf O O Hf O Hf O Hf O O O Hf O Hf O O O O O Hf O O O O O O O O O O O O O O O O Hf O O Hf Hf O O O Hf O O Hf Hf O O O Hf O O Hf Hf O Hf Hf Hf Li O O O Ca Ca Ca Li O Ca O Ca Ca O O", "tags": "110010010100100011101110111010101001111001101001011001010110000100111010212121212121211122222212111112212222111211112111111211222211222212212122111111111111111", "positions_angstrom": [[4.003, 9.993, 14.188], [2.174, 3.049, 13.94], [0.344, 5.976, 6.096], [9.718, 9.804, 5.285], [10.411, 2.771, 12.698], [4.152, 6.838, 7.783], [7.251, 0.693, 5.169], [9.073, 1.009, 11.117], [0.529, 8.757, 7.403], [4.236, 7.229, 12.577], [0.458, 9.596, 8.775], [3.5, 6.407, 6.356], [5.922, 2.222, 13.568], [6.832, 5.11, 6.646], [0.654, 3.058, 7.828], [5.507, 4.121, 6.515], [7.15, 10.31, 9.649], [8.879, 7.504, 12.287], [7.872, 5.506, 9.032], [6.113, 8.684, 7.789], [2.963, 2.176, 8.801], [3.883, 3.557, 9.065], [8.26, 5.063, 10.529], [4.323, 5.068, 5.899], [10.404, 7.888, 12.636], [2.909, 9.041, 10.632], [9.679, 7.964, 18.683], [5.189, 3.599, 8.023], [1.345, 2.031, 8.852], [5.562, 2.706, 5.643], [6.938, 4.757, 11.366], [8.28, 10.356, 7.372], [7.42, 2.479, 14.086], [6.818, 10.139, 8.055], [4.544, 0.043, 5.253], [5.433, 9.871, 13.435], [0.818, 3.89, 13.58], [5.7, 0.832, 12.684], [9.613, 9.374, 9.616], [5.759, 1.071, 5.806], [3.595, 9.379, 7.403], [1.613, 9.168, 14.5], [8.202, 8.909, 11.69], [9.48, 6.137, 7.026], [4.704, 3.502, 10.478], [8.721, 3.647, 7.376], [3.735, 7.748, 5.394], [1.611, 8.828, 9.665], [0.486, 8.895, 5.769], [0.821, 2.306, 10.366], [9.081, 6.327, 11.116], [1.92, 6.02, 6.574], [4.563, 8.34, 8.207], [9.166, 3.714, 10.563], [1.916, 9.595, 5.324], [2.834, 4.746, 9.198], [0.292, 7.362, 5.2], [5.371, 4.435, 11.586], [8.487, 10.053, 10.561], [8.717, 0.44, 5.901], [3.476, 9.358, 5.775], [0.119, 4.393, 5.617], [10.071, 3.192, 6.612], [9.922, 2.411, 11.194], [9.642, 1.796, 5.899], [0.574, 0.648, 8.399], [5.249, 8.484, 12.514], [2.85, 10.374, 11.428], [6.632, 9.655, 14.46], [8.234, 5.179, 7.513], [8.091, 6.841, 13.52], [5.866, 0.78, 7.402], [6.602, 5.407, 21.071], [2.154, 4.31, 16.448], [4.854, 6.521, 20.78], [3.364, 2.891, 15.668], [6.601, 4.034, 22.543], [4.9, 1.146, 18.525], [1.355, 2.744, 22.171], [6.542, 5.749, 18.972], [3.104, 4.035, 22.542], [6.41, 2.725, 18.785], [8.354, 7.994, 22.167], [1.266, 8.225, 18.728], [1.356, 9.249, 20.584], [4.12, 7.924, 16.749], [8.433, 3.091, 18.451], [9.038, 9.595, 16.405], [3.102, 5.407, 21.068], [3.103, 9.284, 22.543], [10.104, 0.161, 21.067], [10.103, 4.037, 22.544], [3.104, 1.594, 22.597], [6.604, 6.844, 22.596], [8.424, 9.777, 18.347], [1.355, 3.998, 20.587], [3.165, 6.117, 16.333], [8.423, 1.33, 17.558], [3.149, 7.945, 19.273], [5.028, 2.026, 14.909], [4.682, 4.743, 15.898], [8.352, 3.999, 20.588], [8.354, 2.743, 22.17], [7.002, 8.083, 17.833], [10.104, 1.595, 22.595], [3.103, 6.843, 22.593], [4.854, 1.272, 20.78], [10.104, 6.846, 22.595], [2.82, 7.684, 11.715], [4.941, 0.103, 16.85], [1.178, 5.24, 12.725], [8.352, 9.248, 20.583], [10.357, 4.199, 14.872], [10.179, 0.043, 19.011], [4.677, 5.893, 11.788], [3.153, 0.445, 19.031], [8.353, 6.523, 20.779], [9.057, 6.262, 16.406], [6.59, 0.02, 19.019], [1.517, 7.387, 13.667], [4.118, 2.793, 17.606], [3.585, 6.887, 14.02], [3.27, 9.791, 16.067], [6.603, 0.158, 21.07], [2.367, 1.14, 15.884], [7.524, 4.177, 17.008], [10.103, 9.287, 22.536], [1.355, 7.994, 22.167], [4.853, 9.245, 20.586], [1.355, 1.275, 20.78], [8.36, 6.543, 18.256], [0.281, 5.018, 16.864], [4.854, 3.996, 20.585], [6.604, 1.594, 22.596], [6.604, 9.285, 22.542], [4.854, 7.991, 22.169], [9.709, 5.15, 18.83], [8.353, 1.274, 20.779], [3.103, 0.158, 21.071], [5.534, 4.281, 17.763], [1.353, 6.524, 20.778], [4.915, 7.571, 18.655], [10.102, 5.409, 21.071], [4.854, 2.742, 22.169], [1.341, 2.729, 19.131], [1.546, 9.307, 17.137], [1.491, 6.407, 17.806], [5.296, 3.577, 12.932], [2.177, 0.664, 13.332], [1.558, 5.792, 10.547], [8.124, 4.623, 14.681], [0.267, 8.64, 15.912], [1.273, 6.538, 15.379], [0.23, 0.879, 16.963], [4.126, 5.747, 18.203], [7.063, 0.888, 15.804], [7.734, 8.052, 15.419], [10.453, 3.078, 17.69], [4.242, 8.622, 9.768]]}, "run_times": ["melt and quench of 2 cells with the learned potential PET-MAD, 64 runs (159 atoms): 1,928 to 5,851 s each on 4 vCPUs (AMD EPYC, Intel Xeon).", "r²SCAN relaxation, 124 runs (159 atoms): 124 to 1,254 s each on 16 vCPUs (AMD EPYC, Intel Xeon).", "HSE06 single point, 4 runs (159 atoms): 362 to 1,818 s each on 16 vCPUs (AMD EPYC, Intel Xeon)."]}